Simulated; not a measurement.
{"formula": "AgPd4O8", "space_group": "R-3m", "property": "magnetic ground state among collinear orders", "method": {"name": "r²SCAN", "program": "dft", "known_error": "On oxides and halides that come out as metals without a U in our tests, it told rightly whether a magnet has a net moment or is an antiferromagnet in 25 of 44, and gave moments to 32 of 38 that have no magnetic order. Its competing phases and elements may have used any of our builds. Put on one zero, their energies agreed within 0.13 meV per atom in nine of ten, but about one magnetic run in fifty ended in another state."}, "notes": ["The moments are spins alone, and a site's is that within a sphere whose radius is about 0.4 of its atom's shortest bond.", "A label such as Pd1 counts that element's sites, in the structure's order.", "The polarisation is averaged over about 0.1 eV.", "Without a U, r²SCAN can turn an insulating oxide or halide with moments into a metal.", "r²SCAN can give a metal moments that are too large, or that the real one lacks, and can choose the wrong order."], "caution": "Some of these results are doubtful; see the notes after them.", "values": {"magnetic_order": "ferromagnetic", "kind_of_order_is_decided_in_this_method": true, "net_moment_μB_per_formula_unit": 1.0, "magnetisation_T": 0.064, "site_moments_μB": {"Pd1": 0.64, "O2": 0.04}, "spin_polarisation_at_fermi_level_percent": 86, "whole_band_gap_of_the_insulating_spin_eV": 1.22, "list_of_orders": [{"order": "parallel spins", "energy_meV_per_magnetic_atom": 0}, {"order": "spins opposed in none of the Pd1–Pd1 pairs at 6.13 Å and half at 6.62 Å", "energy_meV_per_magnetic_atom": 5.5}, {"order": "spins opposed in none of the Pd1–Pd1 pairs at 6.13 Å and all at 6.62 Å", "energy_meV_per_magnetic_atom": 24}, {"order": "spins opposed in 2/3 of the Pd1–Pd1 pairs at 6.13 Å and 1/3 at 6.62 Å (0.5 μB on Pd)", "energy_meV_per_magnetic_atom": 34}]}, "structure": {"cell": {"a": 6.13, "c": 16.773}, "sites": [["Ag", "3a", 0, 0, 0], ["Pd", "3b", 0, 0, 0.5], ["Pd", "9d", 0.5, 0, 0.5], ["O", "6c", 0, 0, 0.2253], ["O", "18h", 0.1582, 0.8418, 0.1054]], "relaxed_in": "r²SCAN", "starting_structure": "a calculated one from the Alexandria database"}, "ground_state": {"method": "r²SCAN", "program": "dft", "energy_above_hull_meV_per_atom": 87}, "notes_on_the_results": {"notes": ["By their coarse meshes of k-points, the list's energies can be several meV off.", "This is the lowest state found from 16 collinear starts. The list's distances and energies, per magnetic atom, are from rougher runs with fewer k-points, on the structure relaxed from parallel spins. With the full k-points, and relaxed only where that promised a gain, the best other state of short period (spins opposed in none of the pairs at 6.13 Å and all at 6.62 Å) lies 17.2 meV per magnetic atom higher. An order that turns over less often, as with two layers up and two down, or unevenly, as with one spin in four, lies closer to parallel spins, at +13.0 meV per magnetic atom with the full k-points, but isn't counted as the best other state. The list leaves out further states, from +42 up. The atoms that count as magnetic here are 1/4 of the Pd.", "The Pd ions lie on a symmetry axis and, by a rough count from the net moment, may have their d level partly filled. Uniform strains that split it led to no clearly lower state, but no run started from a Jahn–Teller distortion that alternates from ion to ion. So r²SCAN could have missed a gap that needs such a distortion, or an order of the orbitals or charges.", "The ground state's Fermi level lies about 0.7 eV above a gap of about 0.5 eV, with 1 electron between them for every 13 atoms. It is a half-metal, with its gap in the minority spin. The polarisation's average reaches an edge of that gap, so the polarisation isn't a half-metal's 100% in the other spin, and the crystal may only be near one."]}}